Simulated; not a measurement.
{"formula": "Y2Nb4Zn3C3", "space_group": "C2/c", "property": "relaxed structure and formation energy", "method": {"name": "r²SCAN", "program": "dft", "known_error": "On alloys and other crystals with few anions or none in our tests, it missed measured formation enthalpies by 0.05 eV per atom and volumes by 1.5% on average. Its competing phases and elements may have used any of our builds. Put on one zero, their energies agreed within 0.13 meV per atom in nine of ten, but about one magnetic run in fifty ended in another state."}, "notes": ["A learned potential took the relaxation's first steps, and DFT finished it. No distortion of lower symmetry was looked for, except any that an order of spins or orbitals brings, so the crystal may be unstable against one.", "The hull is built from a list of measured and predicted phases of these elements, in the same method. Most of those were relaxed by a learned potential and then loosely by DFT, which in a few left the potential's cell as it was.", "In our tests the cohesive energies of 22 transition metals missed by 0.4 eV per atom on average, and a compound carries its elements' errors in proportion.", "The states at the Fermi level are averaged over about 0.1 eV.", "A label such as Nb1 counts that element's sites, in the structure's order.", "Our list of phases has no other structure of this formula, so none was compared."], "values": {"formation_energy_eV_per_atom": -0.544, "energy_above_hull_meV_per_atom": 29, "cohesive_energy_eV_per_atom": 5.65, "band_gap_eV": 0.0, "states_at_fermi_level_per_eV_per_atom": 0.43, "unenhanced_sommerfeld_coefficient_mJ_per_K2_per_mol_of_atoms": 1.01, "density_g_per_cm3": 6.85, "volume_Å3_per_atom": 15.8, "magnetic_order": "none", "dimensions_of_bonding": 3, "is_polar": false, "nearest_neighbours_Å": {"Nb–C": 2.15, "Y–C": 2.5, "Zn–Zn": 2.8}, "neighbours": {"Y": "3 C (1 at 2.50 and 2 at 2.51 Å), 8 Nb at 3.20 to 3.33 Å and 6 Zn at 3.29 to 3.46 Å", "Nb1 and Nb2": "3 C at 2.15 to 2.18 Å, 3 Zn at 2.85 to 2.88 Å, 5 Nb at 2.94 to 3.29 Å and 4 Y at 3.20 to 3.33 Å", "Zn1 and Zn2": "4 Zn at 2.80 to 2.81 Å, 4 Nb at 2.85 to 2.88 Å and 4 Y at 3.29 to 3.46 Å", "C1 and C2": "4 Nb at 2.15 to 2.18 Å and 2 Y at 2.50 to 2.51 Å [CNb₄Y₂ octahedron, angles 86 to 99°]"}, "shortest_distances_of_other_pairs_Å": {"Y–Y": 3.71}, "lowest_mixture_of_other_formulas": [{"formula": "Nb6C5", "space_group": "P3_112", "share_of_atoms": 0.458, "formation_energy_eV_per_atom": -0.702, "structure_is_by_analogy": true}, {"formula": "YZn2", "space_group": "Imma", "share_of_atoms": 0.25, "formation_energy_eV_per_atom": -0.453, "structure_is_by_analogy": true}, {"formula": "YZn", "space_group": "Pm-3m", "share_of_atoms": 0.167, "formation_energy_eV_per_atom": -0.386}, {"formula": "Nb2C", "space_group": "Pnma", "share_of_atoms": 0.125, "formation_energy_eV_per_atom": -0.591, "structure_is_from": "the Materials Project"}], "energy_above_that_mixture_meV_per_atom": 29}, "structure": {"cell": {"a": 9.713, "b": 5.618, "c": 14.287, "beta": 103.38}, "sites": [["Y", "8f", 0.0407, 0.0808, 0.8833], ["Nb", "8f", 0.1097, 0.4063, 0.0803], ["Nb", "8f", 0.228, 0.4203, 0.4196], ["Zn", "4e", 0, 0.4247, 0.25], ["Zn", "8f", 0.2462, 0.1605, 0.2518], ["C", "4c", 0.25, 0.25, 0], ["C", "8f", 0.0867, 0.2608, 0.4999]], "relaxed_in": "r²SCAN", "before_relaxation": {"source": "a calculated one from the Open Quantum Materials Database", "space_group": "C2/c", "cell": {"a": 9.767, "b": 5.645, "c": 14.353, "beta": 103.44}, "sites": [["Y", "8f", 0.0408, 0.0809, 0.884], ["Nb", "8f", 0.1098, 0.4064, 0.0803], ["Nb", "8f", 0.2279, 0.4204, 0.4197], ["Zn", "4e", 0, 0.4251, 0.25], ["Zn", "8f", 0.2455, 0.1595, 0.2519], ["C", "4c", 0.25, 0.25, 0], ["C", "8f", 0.0863, 0.2595, 0.5]]}}, "notes_on_the_results": {"notes": ["Through its 3 C, Y shares edges with 1 Y and 2 Nb, and corners with 1 Y (Y–C–Y 180°) and 8 Nb. Through its 3 C, each Nb shares edges with 1 Y and 2 Nb, and corners with 4 Y and 5 Nb (Nb–C–Nb 94 to 180°). That count leaves out Zn.", "The formation energy is relative to hcp Y (ferromagnetic in r²SCAN, unlike the real metal; the moments lower that metal by about 40 meV per Y atom), bcc Nb, hcp Zn and graphite.", "No lower state came from starting with parallel or opposed spins."]}, "run_times": {"relaxation_and_ground_state": ["The learned potential PET-MAD, first guess at the structure, which DFT may not use (24 atoms): 15 s on 4 vCPUs (AMD EPYC).", "r²SCAN single point (24 atoms, 24 k-points, spin-polarised): 45 s on 4 vCPUs (Intel Xeon).", "r²SCAN single point, 12 runs: from 6 s (24 atoms, 96 k-points, light settings) to 31 s (24 atoms, 243 k-points) on 16 vCPUs, summing to 3.5 min.", "r²SCAN relaxation (24 atoms, 120 k-points, 5 steps): 17 s on 16 vCPUs (AMD EPYC).", "r²SCAN single point with band energies (24 atoms, 120 k-points, bands at 164 k-points): 27 s on 16 vCPUs (AMD EPYC).", "Together these used 71 vCPU-minutes."]}}